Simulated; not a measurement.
{"series": "Ions by the loss of F from MMeF, in the gas", "what_changes": "the central atom, M", "about": "These values are gathered from the members' own records, and the series may have further members that aren't given here. A pair of members is compared in the methods that have both. The methods disagree on it if two put it in opposite orders, each by more than any stated margin, and it's otherwise too close to tell if one is within that margin. Signs are counted likewise. A percentage is null where the mean size is within the margin. Agreement between methods doesn't show that they're right.", "quantities": [{"quantity": "the threshold at 0 K of dissociative attachment, with the electron on what is lost, in eV", "methods_and_checks": ["A threshold is the least energy that an electron has to bring for the parts at rest, with no barrier or resonance calculated, and a negative one means that the step gives out energy. Single points in PySCF, in a triple-zeta basis with diffuse functions (quadruple zeta for CCSD(T)), on ωB97X-D3(BJ) structures, with a shared spin–orbit shift and, unless the value is vertical, zero-point energy. A member may never have been made. Each ion has the lowest form that any start reached. Other isomers weren't searched for, and may lie lower. Thresholds of attachment aren't checked against measurements."], "members": [{"member": "e⁻ + TiMeF → TiMe + F⁻", "ωB97M-V": 3.06, "PBE0-D3(BJ)": 3.01, "r²SCAN-D4": 3.11, "B2GP-PLYP-D3(BJ)": 3.06, "CCSD(T)": 3.21}, {"member": "e⁻ + ZrMeF → ZrMe + F⁻", "note": "The methods disagree on the spin of ZrMe: the quartet is lower in PBE0-D3(BJ) and r²SCAN-D4, by up to 0.15 eV. The relaxed ZrMe is taken as the doublet in every method. The singlet of ZrMeF lies too close to its triplet to be sure of its spin. Its own record has more doubts.", "ωB97M-V": 3.31, "PBE0-D3(BJ)": 3.48, "r²SCAN-D4": 3.53, "B2GP-PLYP-D3(BJ)": 3.37, "CCSD(T)": 3.28}, {"member": "e⁻ + HfMeF → HfMe + F⁻", "ωB97M-V": 3.47, "PBE0-D3(BJ)": 3.46, "r²SCAN-D4": 3.66, "B2GP-PLYP-D3(BJ)": 3.49, "CCSD(T)": 3.56}, {"member": "e⁻ + MoMeF → MoMe + F⁻", "ωB97M-V": 1.89, "PBE0-D3(BJ)": 1.81, "r²SCAN-D4": 1.9, "B2GP-PLYP-D3(BJ)": 1.82, "CCSD(T)": 1.81}, {"member": "e⁻ + RuMeF → RuMe + F⁻", "ωB97M-V": 1.21, "PBE0-D3(BJ)": 1.27, "r²SCAN-D4": 1.42, "B2GP-PLYP-D3(BJ)": 1.17, "CCSD(T)": 1.34}, {"member": "e⁻ + RhMeF → RhMe + F⁻", "note": "The singlet of RhMe lies too close to its triplet to be sure of its spin.", "ωB97M-V": 0.55, "PBE0-D3(BJ)": 0.5, "r²SCAN-D4": 0.7, "B2GP-PLYP-D3(BJ)": 0.42, "CCSD(T)": 0.5}, {"member": "e⁻ + IrMeF → IrMe + F⁻", "note": "IrMeF has 1 further Ir–H contact at a bonding distance (1.93 Å). The quartet of IrMeF lies too close to its doublet to be sure of its spin.", "ωB97M-V": 0.74, "PBE0-D3(BJ)": 0.81, "r²SCAN-D4": 0.93, "B2GP-PLYP-D3(BJ)": 0.64, "CCSD(T)": 0.72}, {"member": "e⁻ + ZnMeF → ZnMe + F⁻", "ωB97M-V": 2.19, "PBE0-D3(BJ)": 2.14, "r²SCAN-D4": 2.2, "B2GP-PLYP-D3(BJ)": 2.14, "CCSD(T)": 2.29}, {"member": "e⁻ + BMeF → BMe + F⁻", "ωB97M-V": 2.54, "PBE0-D3(BJ)": 2.93, "r²SCAN-D4": 3.07, "B2GP-PLYP-D3(BJ)": 2.69, "CCSD(T)": 2.51}, {"member": "e⁻ + GaMeF → GaMe + F⁻", "ωB97M-V": 0.64, "PBE0-D3(BJ)": 0.79, "r²SCAN-D4": 0.96, "B2GP-PLYP-D3(BJ)": 0.7, "CCSD(T)": 0.66}, {"member": "e⁻ + InMeF → InMe + F⁻", "ωB97M-V": 0.31, "PBE0-D3(BJ)": 0.4, "r²SCAN-D4": 0.58, "B2GP-PLYP-D3(BJ)": 0.24, "CCSD(T)": 0.27}, {"member": "e⁻ + SiMeF → SiMe + F⁻", "ωB97M-V": 3.05, "PBE0-D3(BJ)": 2.88, "r²SCAN-D4": 2.92, "B2GP-PLYP-D3(BJ)": 2.91, "CCSD(T)": 2.97}, {"member": "e⁻ + GeMeF → GeMe + F⁻", "ωB97M-V": 2.12, "PBE0-D3(BJ)": 2.09, "r²SCAN-D4": 2.15, "B2GP-PLYP-D3(BJ)": 2.08, "CCSD(T)": 2.12}, {"member": "e⁻ + SnMeF → SnMe + F⁻", "ωB97M-V": 1.75, "PBE0-D3(BJ)": 1.74, "r²SCAN-D4": 1.82, "B2GP-PLYP-D3(BJ)": 1.71, "CCSD(T)": 1.76}], "agreement": {"margin": 0.05, "all methods": {"on_each_member's_sign": {"agree": 14, "disagree": 0}, "on_each_pair's_order": {"agree": 84, "disagree": 2, "too_close_to_tell": 5}}, "PBE0-D3(BJ) against ωB97M-V": {"on_each_member's_sign": {"agree": 14, "disagree": 0}, "on_each_pair's_order": {"agree": 86, "disagree": 0, "too_close_to_tell": 5}, "mean_difference": 0.0343, "mean_absolute_difference_as_percent_of_the_mean_size": 5.1, "mean_absolute_difference_in_changes_between_members_as_percent_of_their_mean_size": 11.6}, "r²SCAN-D4 against ωB97M-V": {"on_each_member's_sign": {"agree": 14, "disagree": 0}, "on_each_pair's_order": {"agree": 86, "disagree": 1, "too_close_to_tell": 4}, "mean_difference": 0.151, "mean_absolute_difference_as_percent_of_the_mean_size": 8.9, "mean_absolute_difference_in_changes_between_members_as_percent_of_their_mean_size": 14.3}, "B2GP-PLYP-D3(BJ) against ωB97M-V": {"on_each_member's_sign": {"agree": 14, "disagree": 0}, "on_each_pair's_order": {"agree": 89, "disagree": 1, "too_close_to_tell": 1}, "mean_difference": -0.0279, "mean_absolute_difference_as_percent_of_the_mean_size": 3.6, "mean_absolute_difference_in_changes_between_members_as_percent_of_their_mean_size": 7.1}, "CCSD(T) against ωB97M-V": {"on_each_member's_sign": {"agree": 14, "disagree": 0}, "on_each_pair's_order": {"agree": 89, "disagree": 0, "too_close_to_tell": 2}, "mean_difference": 0.0121, "mean_absolute_difference_as_percent_of_the_mean_size": 3.1, "mean_absolute_difference_in_changes_between_members_as_percent_of_their_mean_size": 6.8}}}, {"quantity": "the threshold at 0 K of dissociative ionisation, in eV", "methods_and_checks": ["A threshold is the least energy that an electron has to bring for the parts at rest, with no barrier or resonance calculated, and a negative one means that the step gives out energy. Single points in PySCF, in a triple-zeta basis with diffuse functions (quadruple zeta for CCSD(T)), on ωB97X-D3(BJ) structures, with a shared spin–orbit shift and, unless the value is vertical, zero-point energy. A member may never have been made. Each ion has the lowest form that any start reached. Other isomers weren't searched for, and may lie lower. The check that follows covers only the members that are marked as within it. On 16 measured thresholds of dissociative ionisation (of halomethanes, three hydrides and three carbonyls), ωB97M-V is off by a mean of 0.25 eV (2.1%), which passes the limit of 3% that was set beforehand, as do its trends."], "members": [{"member": "e⁻ + TiMeF → TiMe⁺ + F + 2 e⁻", "ωB97M-V": 12.65, "PBE0-D3(BJ)": 12.67, "r²SCAN-D4": 12.99, "B2GP-PLYP-D3(BJ)": 12.73, "CCSD(T)": 12.94}, {"member": "e⁻ + ZrMeF → ZrMe⁺ + F + 2 e⁻", "note": "The singlet of ZrMeF lies too close to its triplet to be sure of its spin.", "ωB97M-V": 12.85, "PBE0-D3(BJ)": 12.79, "r²SCAN-D4": 12.95, "B2GP-PLYP-D3(BJ)": 12.81, "CCSD(T)": 12.9}, {"member": "e⁻ + HfMeF → HfMe⁺ + F + 2 e⁻", "note": "In ωB97M-V, HfMe⁺ is a mixture of spins (⟨S²⟩ is 0.33, against 0.00 for a pure singlet), and no energy is corrected for that.", "ωB97M-V": 13.18, "PBE0-D3(BJ)": 13.02, "r²SCAN-D4": 13.25, "B2GP-PLYP-D3(BJ)": 13.22, "CCSD(T)": 13.37}, {"member": "e⁻ + MoMeF → MoMe⁺ + F + 2 e⁻", "ωB97M-V": 12.38, "PBE0-D3(BJ)": 12.38, "r²SCAN-D4": 12.74, "B2GP-PLYP-D3(BJ)": 12.42, "CCSD(T)": 12.52}, {"member": "e⁻ + RuMeF → RuMe⁺ + F + 2 e⁻", "note": "The triplet of RuMe⁺ lies too close to its quintet to be sure of its spin.", "ωB97M-V": 12.05, "PBE0-D3(BJ)": 11.95, "r²SCAN-D4": 12.16, "B2GP-PLYP-D3(BJ)": 11.96, "CCSD(T)": 12.1}, {"member": "e⁻ + RhMeF → RhMe⁺ + F + 2 e⁻", "note": "In the reference determinant of CCSD(T), RhMe⁺ is a mixture of spins (⟨S²⟩ is 0.96, against 0.75 for a pure doublet), which makes CCSD(T) and B2GP-PLYP-D3(BJ) less sure.", "ωB97M-V": 11.56, "PBE0-D3(BJ)": 11.62, "r²SCAN-D4": 11.97, "B2GP-PLYP-D3(BJ)": 11.78, "CCSD(T)": 11.7}, {"member": "e⁻ + IrMeF → IrMe⁺ + F + 2 e⁻", "note": "IrMeF has 1 further Ir–H contact at a bonding distance (1.93 Å). The quartet of IrMeF lies too close to its doublet to be sure of its spin.", "ωB97M-V": 12.37, "PBE0-D3(BJ)": 12.24, "r²SCAN-D4": 12.52, "B2GP-PLYP-D3(BJ)": 12.34, "CCSD(T)": 12.39}, {"member": "e⁻ + ZnMeF → ZnMe⁺ + F + 2 e⁻", "ωB97M-V": 12.78, "PBE0-D3(BJ)": 12.66, "r²SCAN-D4": 12.93, "B2GP-PLYP-D3(BJ)": 12.73, "CCSD(T)": 12.87}, {"member": "e⁻ + BMeF → BMe⁺ + F + 2 e⁻", "ωB97M-V": 14.67, "PBE0-D3(BJ)": 14.68, "r²SCAN-D4": 14.71, "B2GP-PLYP-D3(BJ)": 14.66, "CCSD(T)": 14.72}, {"member": "e⁻ + GaMeF → GaMe⁺ + F + 2 e⁻", "ωB97M-V": 11.79, "PBE0-D3(BJ)": 11.73, "r²SCAN-D4": 11.97, "B2GP-PLYP-D3(BJ)": 11.81, "CCSD(T)": 11.89}, {"member": "e⁻ + InMeF → InMe⁺ + F + 2 e⁻", "ωB97M-V": 11.05, "PBE0-D3(BJ)": 10.91, "r²SCAN-D4": 11.13, "B2GP-PLYP-D3(BJ)": 10.92, "CCSD(T)": 11.03}, {"member": "e⁻ + SiMeF → SiMe⁺ + F + 2 e⁻", "ωB97M-V": 13.17, "PBE0-D3(BJ)": 13.2, "r²SCAN-D4": 13.38, "B2GP-PLYP-D3(BJ)": 13.21, "CCSD(T)": 13.33}, {"member": "e⁻ + GeMeF → GeMe⁺ + F + 2 e⁻", "ωB97M-V": 12.35, "PBE0-D3(BJ)": 12.33, "r²SCAN-D4": 12.56, "B2GP-PLYP-D3(BJ)": 12.39, "CCSD(T)": 12.47}, {"member": "e⁻ + SnMeF → SnMe⁺ + F + 2 e⁻", "ωB97M-V": 11.81, "PBE0-D3(BJ)": 11.73, "r²SCAN-D4": 11.98, "B2GP-PLYP-D3(BJ)": 11.78, "CCSD(T)": 11.88}], "agreement": {"margin": 0.05, "all methods": {"on_each_member's_sign": {"agree": 14, "disagree": 0}, "on_each_pair's_order": {"agree": 81, "disagree": 1, "too_close_to_tell": 9}}, "PBE0-D3(BJ) against ωB97M-V": {"on_each_member's_sign": {"agree": 14, "disagree": 0}, "on_each_pair's_order": {"agree": 85, "disagree": 0, "too_close_to_tell": 6}, "mean_difference": -0.0536, "mean_absolute_difference_as_percent_of_the_mean_size": 0.6, "mean_absolute_difference_in_changes_between_members_as_percent_of_their_mean_size": 8.6}, "r²SCAN-D4 against ωB97M-V": {"on_each_member's_sign": {"agree": 14, "disagree": 0}, "on_each_pair's_order": {"agree": 81, "disagree": 1, "too_close_to_tell": 9}, "mean_difference": 0.184, "mean_absolute_difference_as_percent_of_the_mean_size": 1.5, "mean_absolute_difference_in_changes_between_members_as_percent_of_their_mean_size": 13.1}, "B2GP-PLYP-D3(BJ) against ωB97M-V": {"on_each_member's_sign": {"agree": 14, "disagree": 0}, "on_each_pair's_order": {"agree": 83, "disagree": 0, "too_close_to_tell": 8}, "mean_difference": 0.00714, "mean_absolute_difference_as_percent_of_the_mean_size": 0.5, "mean_absolute_difference_in_changes_between_members_as_percent_of_their_mean_size": 9.4}, "CCSD(T) against ωB97M-V": {"on_each_member's_sign": {"agree": 14, "disagree": 0}, "on_each_pair's_order": {"agree": 83, "disagree": 1, "too_close_to_tell": 7}, "mean_difference": 0.104, "mean_absolute_difference_as_percent_of_the_mean_size": 0.9, "mean_absolute_difference_in_changes_between_members_as_percent_of_their_mean_size": 9.1}}}, {"quantity": "the threshold at 0 K of dissociative attachment, with the electron on what remains, in eV", "methods_and_checks": ["A threshold is the least energy that an electron has to bring for the parts at rest, with no barrier or resonance calculated, and a negative one means that the step gives out energy. Single points in PySCF, in a triple-zeta basis with diffuse functions (quadruple zeta for CCSD(T)), on ωB97X-D3(BJ) structures, with a shared spin–orbit shift and, unless the value is vertical, zero-point energy. A member may never have been made. Each ion has the lowest form that any start reached. Other isomers weren't searched for, and may lie lower. Thresholds of attachment aren't checked against measurements."], "members": [{"member": "e⁻ + TiMeF → TiMe⁻ + F", "ωB97M-V": 5.65, "PBE0-D3(BJ)": 5.64, "r²SCAN-D4": 5.86, "B2GP-PLYP-D3(BJ)": 5.72, "CCSD(T)": 5.66}, {"member": "e⁻ + ZrMeF → ZrMe⁻ + F", "note": "The singlet of ZrMeF lies too close to its triplet to be sure of its spin. In the reference determinant of B2GP-PLYP-D3(BJ), ZrMe⁻ is a mixture of spins (⟨S²⟩ is 2.21, against 2.00 for a pure triplet), which makes B2GP-PLYP-D3(BJ) less sure.", "ωB97M-V": 6.03, "PBE0-D3(BJ)": 6.01, "r²SCAN-D4": 6.12, "B2GP-PLYP-D3(BJ)": 6.12, "CCSD(T)": 5.93}, {"member": "e⁻ + HfMeF → HfMe⁻ + F", "ωB97M-V": 6.83, "PBE0-D3(BJ)": 6.47, "r²SCAN-D4": 6.65, "B2GP-PLYP-D3(BJ)": 6.81, "CCSD(T)": 6.79}, {"member": "e⁻ + MoMeF → MoMe⁻ + F", "note": "In the reference determinant of B2GP-PLYP-D3(BJ), MoMe⁻ is a mixture of spins (⟨S²⟩ is 6.60, against 6.00 for a pure quintet), which makes B2GP-PLYP-D3(BJ) less sure.", "ωB97M-V": 4.64, "PBE0-D3(BJ)": 4.68, "r²SCAN-D4": 4.83, "B2GP-PLYP-D3(BJ)": 4.72, "CCSD(T)": 4.52}, {"member": "e⁻ + RuMeF → RuMe⁻ + F", "note": "In ωB97M-V, RuMe⁻ is a mixture of spins (⟨S²⟩ is 2.24, against 2.00 for a pure triplet), and no energy is corrected for that.", "ωB97M-V": 3.85, "PBE0-D3(BJ)": 3.85, "r²SCAN-D4": 3.93, "B2GP-PLYP-D3(BJ)": 3.93, "CCSD(T)": 3.85}, {"member": "e⁻ + RhMeF → RhMe⁻ + F", "note": "In the reference determinant of CCSD(T), RhMe⁻ is a mixture of spins (⟨S²⟩ is 1.18, against 0.75 for a pure doublet), which makes CCSD(T) and B2GP-PLYP-D3(BJ) less sure.", "ωB97M-V": 3.08, "PBE0-D3(BJ)": 2.93, "r²SCAN-D4": 3.05, "B2GP-PLYP-D3(BJ)": 3.1, "CCSD(T)": 2.87}, {"member": "e⁻ + IrMeF → IrMe⁻ + F", "note": "IrMeF has 1 further Ir–H contact at a bonding distance (1.93 Å). The quartet of IrMeF lies too close to its doublet to be sure of its spin. In the reference determinant of B2GP-PLYP-D3(BJ), IrMe⁻ is a mixture of spins (⟨S²⟩ is 0.98, against 0.75 for a pure doublet), which makes B2GP-PLYP-D3(BJ) less sure.", "ωB97M-V": 3.1, "PBE0-D3(BJ)": 2.96, "r²SCAN-D4": 3.12, "B2GP-PLYP-D3(BJ)": 2.96, "CCSD(T)": 2.85}, {"member": "e⁻ + ZnMeF → ZnMe⁻ + F", "ωB97M-V": 4.72, "PBE0-D3(BJ)": 4.61, "r²SCAN-D4": 4.76, "B2GP-PLYP-D3(BJ)": 4.73, "CCSD(T)": 4.77}, {"member": "e⁻ + InMeF → InMe⁻ + F", "ωB97M-V": 3.54, "PBE0-D3(BJ)": 3.4, "r²SCAN-D4": 3.57, "B2GP-PLYP-D3(BJ)": 3.49, "CCSD(T)": 3.46}, {"member": "e⁻ + SiMeF → SiMe⁻ + F", "ωB97M-V": 5.68, "PBE0-D3(BJ)": 5.2, "r²SCAN-D4": 5.21, "B2GP-PLYP-D3(BJ)": 5.51, "CCSD(T)": 5.48}, {"member": "e⁻ + GeMeF → GeMe⁻ + F", "ωB97M-V": 4.74, "PBE0-D3(BJ)": 4.46, "r²SCAN-D4": 4.47, "B2GP-PLYP-D3(BJ)": 4.69, "CCSD(T)": 4.63}, {"member": "e⁻ + SnMeF → SnMe⁻ + F", "ωB97M-V": 4.26, "PBE0-D3(BJ)": 4.02, "r²SCAN-D4": 4.07, "B2GP-PLYP-D3(BJ)": 4.22, "CCSD(T)": 4.18}], "agreement": {"margin": 0.05, "all methods": {"on_each_member's_sign": {"agree": 12, "disagree": 0}, "on_each_pair's_order": {"agree": 61, "disagree": 3, "too_close_to_tell": 2}}, "PBE0-D3(BJ) against ωB97M-V": {"on_each_member's_sign": {"agree": 12, "disagree": 0}, "on_each_pair's_order": {"agree": 61, "disagree": 2, "too_close_to_tell": 3}, "mean_difference": -0.158, "mean_absolute_difference_as_percent_of_the_mean_size": 3.5, "mean_absolute_difference_in_changes_between_members_as_percent_of_their_mean_size": 13.0}, "r²SCAN-D4 against ωB97M-V": {"on_each_member's_sign": {"agree": 12, "disagree": 0}, "on_each_pair's_order": {"agree": 61, "disagree": 2, "too_close_to_tell": 3}, "mean_difference": -0.04, "mean_absolute_difference_as_percent_of_the_mean_size": 3.2, "mean_absolute_difference_in_changes_between_members_as_percent_of_their_mean_size": 16.2}, "B2GP-PLYP-D3(BJ) against ωB97M-V": {"on_each_member's_sign": {"agree": 12, "disagree": 0}, "on_each_pair's_order": {"agree": 61, "disagree": 0, "too_close_to_tell": 5}, "mean_difference": -0.01, "mean_absolute_difference_as_percent_of_the_mean_size": 1.5, "mean_absolute_difference_in_changes_between_members_as_percent_of_their_mean_size": 7.0}, "CCSD(T) against ωB97M-V": {"on_each_member's_sign": {"agree": 12, "disagree": 0}, "on_each_pair's_order": {"agree": 63, "disagree": 0, "too_close_to_tell": 3}, "mean_difference": -0.0942, "mean_absolute_difference_as_percent_of_the_mean_size": 2.2, "mean_absolute_difference_in_changes_between_members_as_percent_of_their_mean_size": 7.7}}}]}